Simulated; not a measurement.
{"formula": "Sn3WO6", "space_group": "C2/c", "property": "phonon spectrum", "method": {"name": "harmonic phonons by finite displacements in r²SCAN+rVV10", "program": "The DFT code for the forces and phonopy 4.13 for the interpolation, with our own scripts for the force constants and sums", "known_error": "In our tests of r²SCAN on insulators without moments, the highest optical frequency at Γ, without any longitudinal shift, was typically 1.3% from the measured one (91 crystals) and the entropy at 298 K 1.2% (62), with nine in ten within about 6 and 4%, but one soft polar mode was 30% too low."}, "notes": ["The force constants are from frozen waves at 6 distinct wavevectors, on a superlattice that is at least 15 Å across.", "The LO–TO splitting is from Born charges and ε∞ found by perturbation theory with r²SCAN.", "The sums over the modes are given whether or not the crystal survives to each temperature, and leave out anharmonicity and thermal expansion.", "An instability between the calculated wavevectors could be missed, as could a weak one to a uniform strain.", "The Debye temperature is that of a Debye spectrum with the same mean frequency, and can lie far from the usual one, which rests on the sound waves.", "The dispersion's lines are in the reciprocal axes of the conventional cell, and run from Γ up to the wave that doubles the primitive cell. A point with * is interpolated, which is least sure for the lowest branches, and can make a real mode imaginary. At ζ = 0 the longitudinal modes have their shift for that direction. Only the lowest and the highest modes are listed, and … stands for the rest.", "Wavevectors q are in the reciprocal axes of the conventional cell.", "The values leave out spin–orbit coupling.", "The remaining notes are on the crystal's structure and ground state.", "The gap in r²SCAN+rVV10 is typically 20 to 30% too narrow, by our tests."], "values": {"has_imaginary_modes": false, "highest_frequency_cm-1": 906, "optical_frequencies_at_gamma_cm-1": [21, 26, 43, 45, 46, 47, 56, 60, 64, 64, 71, 74, 74, 80, 81, 81, 83, 87, 88, 91, 96, 99, 101, 103, 105, 106, 113, 115, 118, 126, 126, 135, 138, 141, 148, 150, 151, 160, 166, 168, 171, 173, 177, 186, 187, 191, 194, 195, 204, 208, 211, 217, 219, 222, 225, 239, 251, 261, 268, 270, 276, 288, 292, 296, 302, 311, 319, 325, 328, 333, 334, 346, 347, 348, 352, 368, 368, 378, 381, 383, 396, 399, 402, 406, 406, 427, 442, 442, 447, 448, 454, 455, 458, 508, 510, 523, 523, 552, 567, 576, 579, 595, 599, 617, 617, 654, 655, 670, 676, 752, 763, 785, 791, 884, 884, 893, 906], "frequencies_at_zone_boundary_cm-1": {"q = (0, 0, 1/2)": [13, 13, 19, 19, 37, 37, 45, 45, 49, 49, 62, 62, 67, 67, 74, 74, 82, 82, 83, 83, 86, 86, 97, 97, 98, 98, 105, 105, 111, 111, 116, 116, 126, 126, 138, 138, 144, 144, 152, 152, 162, 162, 168, 168, 175, 175, 190, 190, 193, 193, 196, 196, 211, 211, 219, 219, 226, 226, 246, 246, 269, 269, 275, 275, 291, 291, 301, 301, 314, 314, 326, 326, 334, 334, 348, 348, 350, 350, 368, 368, 380, 380, 396, 396, 402, 402, 406, 406, 442, 442, 448, 448, 456, 456, 458, 458, 512, 512, 523, 523, 567, 567, 578, 578, 600, 600, 617, 617, 658, 658, 673, 673, 766, 766, 801, 801, 888, 888, 905, 905], "q = (1/2, 1/2, 1/2)": [30, 36, 41, 43, 44, 45, 47, 49, 58, 60, 62, 65, 66, 70, 71, 80, 83, 84, 86, 87, 89, 96, 97, 101, 106, 109, 109, 113, 114, 116, 118, 119, 121, 129, 137, 141, 154, 157, 160, 161, 162, 163, 163, 169, 174, 181, 188, 190, 198, 198, 200, 201, 204, 208, 214, 219, 224, 224, 239, 241, 261, 264, 266, 271, 283, 284, 294, 300, 308, 308, 322, 332, 333, 338, 343, 358, 362, 362, 371, 380, 383, 383, 386, 392, 395, 406, 408, 414, 423, 428, 434, 443, 450, 456, 460, 466, 521, 526, 539, 542, 569, 579, 581, 595, 601, 603, 650, 653, 656, 667, 670, 688, 764, 770, 773, 782, 885, 885, 893, 897], "q = (1/2, 1/2, 0)": [31, 35, 38, 42, 43, 45, 50, 51, 56, 60, 62, 64, 67, 68, 72, 80, 82, 84, 87, 87, 90, 95, 97, 101, 109, 109, 110, 113, 114, 117, 118, 119, 121, 126, 138, 142, 154, 156, 158, 160, 161, 162, 164, 172, 176, 181, 188, 189, 197, 198, 199, 203, 209, 210, 213, 218, 220, 223, 235, 245, 258, 263, 264, 271, 281, 284, 292, 298, 305, 319, 320, 332, 333, 338, 343, 359, 359, 368, 373, 376, 381, 384, 388, 390, 395, 408, 409, 413, 422, 429, 434, 444, 449, 456, 460, 468, 519, 533, 534, 543, 568, 579, 588, 592, 600, 608, 647, 650, 657, 661, 664, 695, 756, 765, 780, 786, 883, 890, 892, 895], "q = (1, 0, 0)": [36, 43, 44, 45, 48, 49, 50, 53, 55, 56, 57, 64, 70, 72, 76, 76, 80, 80, 82, 87, 88, 90, 96, 96, 98, 99, 105, 111, 111, 114, 119, 125, 125, 125, 137, 139, 150, 150, 156, 159, 160, 162, 163, 164, 172, 182, 182, 189, 197, 199, 200, 202, 207, 210, 211, 214, 222, 228, 237, 241, 260, 262, 270, 270, 282, 301, 312, 313, 313, 314, 322, 326, 338, 346, 358, 361, 363, 364, 369, 370, 377, 378, 379, 388, 407, 408, 411, 420, 421, 425, 442, 444, 460, 468, 472, 478, 512, 513, 513, 516, 551, 556, 589, 597, 600, 606, 615, 617, 671, 672, 690, 692, 761, 764, 777, 784, 882, 889, 893, 894], "q = (1, 0, 1/2)": [39, 39, 42, 42, 50, 50, 51, 51, 58, 58, 60, 60, 70, 70, 76, 76, 81, 81, 83, 83, 92, 92, 96, 96, 98, 98, 106, 106, 111, 111, 122, 122, 127, 127, 138, 138, 149, 149, 159, 159, 162, 162, 165, 165, 176, 176, 186, 186, 195, 195, 201, 201, 205, 205, 215, 215, 226, 226, 236, 236, 265, 265, 271, 271, 291, 291, 311, 311, 314, 314, 324, 324, 340, 340, 362, 362, 362, 362, 371, 371, 376, 376, 384, 384, 408, 408, 414, 414, 425, 425, 444, 444, 463, 463, 473, 473, 513, 513, 513, 513, 554, 554, 592, 592, 604, 604, 616, 616, 667, 667, 702, 702, 765, 765, 775, 775, 883, 883, 895, 895]}, "dispersion_cm-1": {"(ζ, 0, 0)": {"ζ = 0": [0, 0, 0, 21, 27, 43, 46, 47, 47, 56, 60, 64, 65, 71, 74, 74, 81, "…", 785, 791, 884, 893, 893, 906], "ζ = 1/2*": [20, 24, 33, 41, 42, 45, 47, 49, 50, 52, 62, 64, 68, 69, 70, "…", 789, 883, 890, 894, 899], "ζ = 1": [36, 43, 44, 45, 48, 49, 50, 53, 55, 56, 57, 64, 69, 72, 76, "…", 784, 882, 889, 893, 894]}, "(0, ζ, 0)": {"ζ = 0": [0, 0, 0, 21, 26, 43, 45, 47, 50, 60, 61, 64, 64, 72, 74, 74, 80, "…", 791, 884, 884, 893, 906], "ζ = 1/2*": [31, 38, 40, 45, 45, 46, 51, 54, 55, 58, 59, 62, 64, 66, 72, "…", 786, 883, 887, 892, 897], "ζ = 1": [36, 43, 44, 45, 48, 49, 50, 53, 55, 56, 57, 64, 69, 72, 76, "…", 784, 882, 889, 893, 894]}, "(0, 0, ζ)": {"ζ = 0": [0, 0, 0, 21, 26, 43, 46, 47, 47, 56, 60, 64, 65, 71, 74, 74, 81, "…", 804, 884, 893, 904, 906], "ζ = 1/4*": [7, 10, 19, 21, 24, 44, 45, 46, 47, 54, 61, 63, 65, 70, 74, 74, "…", 803, 885, 891, 904, 906], "ζ = 1/2": [13, 13, 19, 19, 37, 37, 45, 45, 49, 49, 62, 62, 67, 67, 74, 74, 82, 82, 83, 83, 86, 86, 97, 97, 98, 98, 105, 105, 111, 111, "…", 673, 673, 766, 766, 801, 801, 888, 888, 905, 905]}}, "density_of_states": {"bin_width_cm-1": 50, "percent_of_modes": [6, 14, 11, 12, 8, 6, 7, 8, 6, 3, 3, 4, 3, 3, 0, 3, 0, 3, 0]}, "mean_frequency_cm-1": 307, "mean_frequency_by_element_cm-1": {"Sn": 121, "W": 194, "O": 419}, "debye_temperature_of_the_mean_frequency_K": 590, "widest_gap_cm-1": 77, "branch_groups": [{"branches": 34, "range_cm-1": [0, 129], "kinetic_energy_percent": {"Sn": 70, "W": 16, "O": 14}}, {"branches": 62, "range_cm-1": [135, 491], "kinetic_energy_percent": {"O": 72, "Sn": 19}}, {"branches": 16, "range_cm-1": [508, 720], "kinetic_energy_percent": {"O": 96}}, {"branches": 4, "range_cm-1": [752, 805], "kinetic_energy_percent": {"O": 93}}, {"branches": 4, "range_cm-1": [882, 906], "kinetic_energy_percent": {"O": 96}}], "zero_point_energy_meV_per_atom": 57.2, "vibrational_free_energy_meV_per_atom": {"50 K": 57, "100 K": 53, "200 K": 39, "298 K": 16, "600 K": -91, "1000 K": -290}, "vibrational_entropy_J_per_K_mol_atoms": {"50 K": 3.5, "100 K": 9.0, "200 K": 18.5, "298 K": 25.9, "600 K": 41.3, "1000 K": 53.5}, "isochoric_heat_capacity_J_per_K_mol_atoms": {"50 K": 5.5, "100 K": 10.6, "200 K": 16.9, "298 K": 20.1, "600 K": 23.4, "1000 K": 24.3}, "isochoric_specific_heat_at_298_K_J_per_g_K": 0.315, "mean_on_site_force_constant_N_per_m": {"Sn": 148, "W": 733, "O": 208}, "rms_displacement_along_one_axis_at_298_K_Å": {"Sn": 0.114, "W": 0.087, "O": 0.119}, "rms_displacement_along_one_axis_at_0_K_Å": {"Sn": 0.041, "W": 0.03, "O": 0.061}, "rms_displacement_by_axis_at_298_K_Å": {"Sn": {"a": 0.117, "b": 0.116, "c": 0.108}, "W": {"a": 0.087, "b": 0.087, "c": 0.087}, "O": {"a": 0.117, "b": 0.127, "c": 0.115}}}, "structure": {"cell": {"a": 12.684, "b": 8.04, "c": 13.693, "beta": 111.49}, "sites": [["Sn", "8f", 0.0733, 0.1262, 0.1171], ["Sn", "8f", 0.1624, 0.4364, 0.3721], ["Sn", "8f", 0.1668, 0.1494, 0.8844], ["W", "8f", 0.0792, 0.3689, 0.5913], ["O", "8f", 0.0441, 0.1453, 0.5432], ["O", "8f", 0.0455, 0.4004, 0.0796], ["O", "8f", 0.0634, 0.3568, 0.8799], ["O", "8f", 0.1707, 0.3417, 0.722], ["O", "8f", 0.1869, 0.3926, 0.5307], ["O", "8f", 0.2101, 0.1407, 0.0596]], "relaxed_in": "r²SCAN+rVV10", "starting_structure": "a calculated one from the Materials Project"}, "ground_state": {"method": "r²SCAN+rVV10", "program": "dft", "energy_above_hull_meV_per_atom": 35, "magnetic_order": "none"}, "notes_on_the_results": {"notes": ["The optical frequencies at Γ are without the shift of the longitudinal modes, which takes none above the highest.", "The zone's boundary is listed only where a wave doubles the cell. The softest mode there has 57% of its kinetic energy on Sn, 28% on W and 15% on O, and moves the atoms mostly along a."]}, "run_times": {"this_property": ["r²SCAN+rVV10 single point, 272 runs: from 35 s (40 atoms, 4×4×4 k-mesh) to 4.3 min (80 atoms, 32 k-points) on 16 vCPUs (AMD EPYC), summing to 8.5 h.", "r²SCAN DFPT permittivity and Born charges with their ground state (40 atoms, 30 k-points, further k-points of its own for the field's response): 68 s on 16 vCPUs (AMD EPYC).", "phonopy, phonon spectrum and thermal properties from given force constants (40 atoms): 51 s on 4 vCPUs (Intel Xeon).", "phonopy, phonon density of states from given force constants (40 atoms): 15 s on 4 vCPUs (Intel Xeon).", "phonopy, phonon dispersion from given force constants (40 atoms): 3 s on 4 vCPUs (Intel Xeon).", "Together these used 136 vCPU-hours."]}}